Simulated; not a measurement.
{"subject": "Diffusion of one Ag adatom on Si(111), with one F on each top Si atom", "series": ["Adatoms on Si(111), with one F on each top Si atom, in which the adatom changes"], "substrate": "The cell has F₉H₉Si₅₄ and one adatom, in 11.53 × 11.53 Å at 120°, and is 25.6 Å high. The slab was cut from the bulk crystal, with 3 bilayers and an H-capped back. The lowest bilayer and its H are held. Its lattice constants are r²SCAN+rVV10's. The full, ordered layer is an idealised ending. The clean slab was relaxed in each semilocal method, also from one random shake, which found nothing lower by over 0.02 eV.", "method": {"r²SCAN+rVV10": "Plane-wave PAW in the DFT code, with a cutoff of 570 eV (the middle of a smooth one), 2 × 2 k-points centred on Γ, Gaussian smearing of 0.01 eV extrapolated to zero, and a dipole correction. Spin is collinear, with a free moment. Each site and saddle is converged to 0.03 eV/Å on DFT's own forces, and each saddle's DFT curvature along its path is negative or nearly zero, unless a doubt says otherwise. Forces had an SCF tolerance of 1e-6 eV an atom, which is looser than the default. Each energy had the default, and the program's search for lower electronic states.", "rev-vdW-DF2": "Converged in the same way in the same cell, with a cutoff of 510 eV. Its points began at r²SCAN+rVV10's, and it had no search of its own for other sites or paths.", "PBEsol": "Converged in the same way in the same cell, with a cutoff of 510 eV. Its points began at r²SCAN+rVV10's, and it had no search of its own for other sites or paths.", "HSE06+D3(BJ)": "Single points on r²SCAN+rVV10's structures, at 510 eV, with the search for lower electronic states. D3 has its published weights, under which its coefficients can jump along a path, so the barriers are HSE06's without it. Only each route's highest saddle was repeated.", "search": "The learned potential PET-MAD-S v1.6.0, corrected to this case's 20 r²SCAN+rVV10 points, proposed the structures. From 8 unlike places it found 2 sites and traced 2 paths between sites. Exchange with the surface's atoms isn't covered. Every energy here is DFT's, but which sites a saddle joins, and the stability of each point in other directions, rest on that corrected potential. Two uncorrected potentials also relaxed starts on and between the surface's caps. DFT tried 1 proposal of theirs, which gave no site under the lowest until then. Routes that stop at a minimum beneath the surface weren't sought.", "left_out": "The energies have no zero-point or thermal part, and no spin–orbit coupling. The cell is neutral, and the surface has no defects but those named."}, "known_errors": ["Against 87 measured barriers on flat faces, mostly of metals, r²SCAN+rVV10's median error is 26% (0.08 eV), more often too high than too low, which misses our mark of 20%. Between cases that share an adatom or a substrate and differ by over 0.1 eV, it has the right order in 169 of 186 pairs, with a mean error of 47% of the mean difference. The measurements have errors too, and those of different laboratories sometimes differ severalfold. Only 9 of them aren't on metals (Ge(001), Si(001), TiO2(110), graphene), and there the median error is 31% (0.09 eV), or 26% in PBEsol.", "Against 26 measured adsorption energies of metal atoms, nearly all on metals, r²SCAN+rVV10's median error is 26% (0.53 eV; always guessing the measured median gives 15%), and it binds too strongly in 21. That misses our mark of 10%.", "A harder search from other starts, begun on another potential, was made for 19 random cases of this sort (4 slower ones, on the less symmetric faces above all, had not ended, and may do worse). It changed 1 of 18 barriers by over 0.03 eV (+0.12 eV), and 3 more had a value in only one of the searches. Rearranged structures are only met by chance, and it met one over 0.1 eV below the usual search's lowest in 4 of those cases. In one its lowest site was 0.1 eV (3%) lower.", "Thicker or wider slabs of this sort weren't tried with an adatom."], "meanings": "An adsorption energy is from the clean slab and the free atom, and is negative where the atom binds. A barrier for hopping is the highest saddle on the lowest route that was found from the adatom's lowest site to a copy of it, less that site's energy. A structure counts as rearranged, and not as a site, if an atom of the slab has left its place, or if the adatom lies over 2 Å below where it would touch the slab from above (by covalent radii). The capping F isn't counted in that height, so a site may lie between the caps or under them. At a site no such F has come off the slab.", "doubts": ["Some of these results are doubtful; see the notes after them."], "energies_eV": {"barrier for hopping, in the easiest direction": {"r²SCAN+rVV10": 0.159, "rev-vdW-DF2": 0.102, "PBEsol": 0.241, "HSE06": 0.108}, "adsorption energy": {"r²SCAN+rVV10": -0.741, "rev-vdW-DF2": -0.484, "PBEsol": -0.86, "HSE06+D3(BJ)": -0.524}}, "agreement_between_methods": ["The barrier for hopping spans 0.139 eV among these 4 methods, or 91% of their mean size.", "The adsorption energy spans 0.376 eV among these 4 methods, or 58% of their mean size.", "They agree on the sign of each energy that more than one of them gives."], "rates_per_second": {"about": "At 25, 100, 250 and 400 °C, for crossing one copy of that saddle from the site that its barrier counts from, by transition-state theory with no tunnelling or recrossing. Every method takes r²SCAN+rVV10's prefactors, which treat the adatom alone, on a held slab, as a quantum harmonic oscillator. The prefactors haven't been checked against measurements, and an error of 0.1 eV in a barrier changes a rate 49-fold at 25 °C and 5.6-fold at 400 °C.", "hopping, in the easiest direction": {"prefactor": "1.5e12, 1.5e12, 1.5e12, 1.5e12 (from vibrations of 1.6, 2.4 and 2.4 THz at the site, and 2.0 and 3.1 THz across the saddle)", "note": "The barrier is under 3 kT from 250 °C in rev-vdW-DF2 and HSE06, and from 400 °C in r²SCAN+rVV10. The motion is then no longer by separate hops, and the rate is only a scale.", "r²SCAN+rVV10": "3.1e9, 1.1e10, 4.4e10, 9.8e10", "rev-vdW-DF2": "2.9e10, 6.3e10, 1.6e11, 2.6e11", "PBEsol": "1.3e8, 8.4e8, 7.2e9, 2.4e10", "HSE06": "2.3e10, 5.3e10, 1.4e11, 2.4e11", "fastest_over_slowest": "2.2e2, 75, 22, 11"}}, "routes_in_r²SCAN+rVV10": {"barrier for hopping, in the easiest direction": "Routes of this height span the whole plane. On the corrected potential one of them has 2 moves, of 2.3 and 2.3 Å, and advances by (-1.9, 3.3) Å."}, "sites_and_saddles_in_r²SCAN+rVV10": {"lowest site": {"nearest_neighbours_A": "3 F at 2.57, 1 Si at 2.78, 1 Si at 2.79, 1 Si at 2.80, 1 Si at 3.16, 2 Si at 3.19", "height_over_the_clean_slab's_outermost_atom_A": -0.01, "most_displaced_atom_of_the_slab": "F, by 0.36 Å", "adatom's_Bader_charge_e": 0.38, "adatom's_Hirshfeld_moment_muB": 0.15, "cell's_moment_muB": 0.5, "highest_filled_and_lowest_empty_level_at_the_sampled_k_points_from_the_vacuum_eV": {"HSE06+D3(BJ)": [-5.42, -5.14]}, "atoms_around_the_adatom_A": "Ag 0.00 0.00 0.00; F -2.21 1.30 0.01; F 2.23 1.28 0.01; F 0.02 -2.57 0.01; Si -1.97 1.15 -1.60; Si 0.02 -2.28 -1.60; Si 1.99 1.15 -1.60; Si -1.89 -1.10 -2.28; Si 0.01 2.22 -2.29; Si 1.93 -1.10 -2.29"}, "saddle of the hop": {"energy_over_the_lowest_site_eV": 0.159, "nearest_neighbours_A": "2 F at 2.49, 1 Si at 2.72, 2 Si at 2.88", "height_over_the_clean_slab's_outermost_atom_A": 0.39, "most_displaced_atom_of_the_slab": "F, by 0.53 Å", "adatom's_Hirshfeld_moment_muB": 0.0, "highest_filled_and_lowest_empty_level_at_the_sampled_k_points_from_the_vacuum_eV": {"HSE06+D3(BJ)": [-5.1, -4.81]}, "adatom's_rough_share_of_the_motion_along_the_path": 0.91, "atoms_around_the_adatom_A": "Ag 0.00 0.00 0.00; F -1.12 2.18 -0.43; F 1.33 -2.06 -0.43; Si -0.85 -0.49 -2.54; Si 1.10 -1.74 -2.02; Si -0.96 1.82 -2.03; F 2.86 1.65 -0.38; F -2.89 -1.67 -0.34; Si -2.81 -1.62 -1.96; Si 2.90 1.67 -1.99; Si 2.95 -0.54 -2.77; Si 1.01 2.83 -2.77"}, "other site 1": {"energy_over_the_lowest_site_eV": 0.068, "nearest_neighbours_A": "3 F at 2.57, 1 Si at 2.68, 3 Si at 3.14", "height_over_the_clean_slab's_outermost_atom_A": 0.52, "most_displaced_atom_of_the_slab": "F, by 0.30 Å", "adatom's_Hirshfeld_moment_muB": 0.16, "cell's_moment_muB": 0.5, "atoms_around_the_adatom_A": "Ag 0.00 0.00 0.00; F 0.00 2.52 -0.52; F 2.18 -1.27 -0.52; F -2.18 -1.27 -0.52; Si 0.00 -0.01 -2.68; Si 0.00 2.29 -2.15; Si 1.98 -1.15 -2.15; Si -1.99 -1.15 -2.14"}}, "clean_surface": {"band_edges_on_a_Γ_centred_3x3_mesh_from_the_vacuum_eV": {"r²SCAN+rVV10": [-6.69, -5.53], "HSE06+D3(BJ)": [-7.07, -5.48]}, "the_same_at_the_k_points_of_the_adatom's_runs,_which_can_miss_the_edges": {"r²SCAN+rVV10": [-6.69, -5.53], "HSE06+D3(BJ)": [-7.07, -5.47]}}, "free_atom": {"moment_muB": {"r²SCAN+rVV10": 1.0, "rev-vdW-DF2": 1.0, "PBEsol": 1.0, "HSE06+D3(BJ)": 1.0}}, "notes_on_the_results": {"doubts": ["In r²SCAN+rVV10 the lowest site, saddle of the hop and other site 1 have partly filled or nearly touching levels, so the energy and moment there may depend on the cell and the k-mesh, and no polaron was sought."]}, "run_times": ["r²SCAN+rVV10 relaxation of a clean slab (72 atoms): 74 s on 16 vCPUs (AMD EPYC).", "search for sites and paths on the learned potential PET-MAD-S v1.6.0 (73 atoms): 92 s on 8 vCPUs (AMD EPYC).", "r²SCAN+rVV10 single points that steer the search in the DFT code, 7 runs (73 atoms): 55 to 197 s each on 16 vCPUs (AMD EPYC 9755, Intel Xeon).", "search for sites and paths on the learned potential PET-MAD-S v1.6.0, corrected to the DFT points so far, 3 runs (73 atoms): 143 to 233 s each on 8 vCPUs (AMD EPYC, Intel Xeon).", "r²SCAN+rVV10 points that settle a minimum, and its search for lower states, in the DFT code, 2 runs (73 atoms): 219 to 546 s each on 16 vCPUs (Intel Xeon).", "r²SCAN+rVV10 points that settle a saddle, and its search for lower states, in the DFT code (73 atoms): 629 s on 16 vCPUs (Intel Xeon).", "search for sites between the caps, on the learned potential PET-MAD-S v1.6.0 (73 atoms): 43 s on 16 vCPUs (AMD EPYC).", "search for sites between the caps, on the learned potential PET-OMat-S v1.0.0 (73 atoms): 39 s on 16 vCPUs (AMD EPYC).", "r²SCAN+rVV10 single point of a clean slab, with the search for lower states, in the DFT code (72 atoms): 52 s on 16 vCPUs (AMD EPYC).", "r²SCAN+rVV10 states of a free atom in the DFT code (1 atoms): 38 s on 8 vCPUs (AMD EPYC).", "r²SCAN+rVV10 single point of a clean slab, for its band edges, in the DFT code (72 atoms): 9 s on one H200.", "r²SCAN+rVV10 single points for the adatom's vibrations in the DFT code, 2 runs (73 atoms): 125 to 234 s each on 16 vCPUs (Intel Xeon, Intel Xeon 6975P-C).", "rev-vdW-DF2 relaxation of a clean slab, 2 runs (72 atoms): 16 to 64 s each on 16 vCPUs (AMD EPYC).", "rev-vdW-DF2 single point of a clean slab, with the search for lower states, in the DFT code (72 atoms): 41 s on 16 vCPUs (AMD EPYC).", "rev-vdW-DF2 states of a free atom in the DFT code (1 atoms): 23 s on 8 vCPUs (AMD EPYC).", "rev-vdW-DF2 points that settle a minimum, and its search for lower states, in the DFT code, 2 runs (73 atoms): 151 to 328 s each on 16 vCPUs (Intel Xeon).", "rev-vdW-DF2 points that settle a saddle, and its search for lower states, in the DFT code (73 atoms): 177 s on 16 vCPUs (Intel Xeon).", "PBEsol relaxation of a clean slab, 2 runs (72 atoms): 12 to 57 s each on 16 vCPUs (AMD EPYC).", "PBEsol single point of a clean slab, with the search for lower states, in the DFT code (72 atoms): 44 s on 16 vCPUs (AMD EPYC).", "PBEsol states of a free atom in the DFT code (1 atoms): 12 s on 8 vCPUs (AMD EPYC).", "PBEsol points that settle a minimum, and its search for lower states, in the DFT code, 2 runs (73 atoms): 79 to 110 s each on 16 vCPUs (AMD EPYC, Intel Xeon).", "PBEsol points that settle a saddle, and its search for lower states, in the DFT code (73 atoms): 599 s on 16 vCPUs (Intel Xeon).", "HSE06+D3(BJ) single point of a clean slab, with the search for lower states, in the DFT code (72 atoms): 25 s on one H200.", "HSE06+D3(BJ) states of a free atom in the DFT code (1 atoms): 24 s on 8 vCPUs (AMD EPYC).", "HSE06+D3(BJ) single point of a clean slab, for its band edges, in the DFT code (72 atoms): 13 s on one H200.", "HSE06+D3(BJ) single points, with the search for lower states, in the DFT code (73 atoms): 47 s on one H100."]}